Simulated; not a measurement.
{"formula": "MgNiO2", "space_group": "P4/mmm", "property": "surface energy and band edges", "of": {"face": "(1 1 0)", "termination": "MgNiO2, with MgNiO2 at 2.10 Å beneath it as cut"}, "method": {"name": "r²SCAN+U (U = 2.4 eV on Ni) on a slab, with HSE06 for the band edges that are marked so", "program": "dft", "known_error": "Magnets with a gap are untested, and on ten faces of other crystals ionisation energies were on average 0.8 eV too low in r²SCAN and 0.4 eV off in HSE06, and up to 1.7 and 1.1 too low. No slab in those tests had a U."}, "notes": ["The slab was started in the crystal's magnetic order, and no other was tried at the face.", "The band edges are the crystal's own, and leave out the face's states in the gap.", "The moments are sizes, for each element's outermost atoms, however deep those lie. Each is within a sphere whose radius is about 0.4 of its atom's shortest bond, so a change in that bond at the face changes the value by that alone.", "The cut breaks 11.4 Mg–O (2.10 Å) and 11.4 Ni–O (2.10 Å) bonds per nm², for the two new faces together.", "With a U, the d or f electrons at a face may have several states, and no other was sought.", "The slab is bare and stoichiometric. A learned potential (PET-OMat) chose its cut and starting positions, from which r²SCAN+U relaxed it, with its middle held. A reconstruction may have been missed.", "The remaining notes are on the crystal's structure and ground state.", "In our tests on oxides of divalent Mn or Ni, the gap in r²SCAN with a U was mostly too narrow, by up to 1.8 eV.", "r²SCAN+U can choose the wrong magnetic order, or give one to a crystal that really has none."], "structure": {"cell": {"a": 2.963, "c": 4.182}, "sites": [["Mg", "1a", 0, 0, 0], ["Ni", "1d", 0.5, 0.5, 0.5], ["O", "1b", 0, 0, 0.5], ["O", "1c", 0.5, 0.5, 0]], "relaxed_in": "r²SCAN+U (U = 2.4 eV on Ni)", "starting_structure": "a calculated one from the Open Quantum Materials Database", "slab": {"atoms": 64, "thickness_A": 16.8, "surface_cell": {"a": 5.92, "b": 5.92, "gamma": 89.9}}}, "values": {"surface_energy_J_per_m2": 1.12, "ionisation_energy_eV": 5.17, "electron_affinity_eV": 1.59, "ionisation_energy_hse06_eV": 5.7, "electron_affinity_hse06_eV": 0.97, "gap_at_face_eV": 3.23, "empty_surface_states_below_conduction_bottom_eV": 0.35, "tensile_surface_stress_averaged_over_directions_N_per_m": 3.5, "outer_atoms_move_out_from_slab_middle_A": {"Ni": -0.04, "O": 0.01, "Mg": -0.03}, "moment_within_spheres_of_topmost_atoms_μB": {"Ni": 1.64}, "their_moment_within_spheres_in_the_crystal_μB": {"Ni": 1.65}}, "ground_state": {"method": "r²SCAN+U", "program": "dft", "energy_above_hull_meV_per_atom": 0, "magnetic_order": "antiferromagnetic"}, "run_times": {"this_property": ["The learned potential PET-OMat, first guess at the structure, which DFT may not use (8 atoms): 8 s on 4 vCPUs (AMD EPYC).", "The learned potential PET-OMat, screening and relaxations of candidate slabs, 3 runs (at most 96 atoms): from 26 s (1 face) to 1.8 min (12 faces) on 16 vCPUs (AMD EPYC), summing to 2.8 min.", "r²SCAN+U relaxation in a fixed cell, 6 runs (spin-polarised, cell with vacuum): from 14 s (24 atoms, 18 k-points, 4 steps) to 71 s (96 atoms, 6 k-points, 4 steps) on 16 vCPUs (AMD EPYC), summing to 3.1 min.", "r²SCAN+U single point, 9 runs (spin-polarised, cell with vacuum): from 13 s (40 atoms, 9 k-points) to 98 s (96 atoms, 12 k-points) on 16 vCPUs (AMD EPYC), summing to 6.3 min.", "r²SCAN+U single point, 5 runs (spin-polarised): from 7 s (8 atoms, 168 k-points) to 32 s (24 atoms, 28 k-points, cell with vacuum) on 4 vCPUs (AMD EPYC), summing to 87 s.", "r²SCAN+U single point with band energies, 3 runs (spin-polarised, cell with vacuum): from 52 s (40 atoms, 28 k-points, bands at 43 k-points) to 3.5 min (96 atoms, 12 k-points, bands at 16 k-points) on 16 vCPUs (AMD EPYC), summing to 5.5 min.", "r²SCAN+U single point with band energies, 2 runs (8 atoms, bands at 1 k-point, spin-polarised): 5 s (105 k-points) and 6 s (96 k-points) on 4 vCPUs (AMD EPYC).", "HSE06 single point with band energies (8 atoms, 105 k-points, bands at 6 k-points, spin-polarised): 15 s on 16 vCPUs (AMD EPYC).", "HSE06 single point, 3 runs (spin-polarised, cell with vacuum): from 6.0 min (24 atoms, 15 k-points) to 51 min (64 atoms, 4 k-points) on 16 vCPUs (AMD EPYC), summing to 70 min.", "Together these used 24 vCPU-hours.", "These runs were for 3 cuts of its faces together."]}}